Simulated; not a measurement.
{"formula": "KIO4", "space_group": "I4_1/a", "property": "point defect", "of": {"defect": "O vacancy"}, "method": {"name": "DD-RSH-CAM supercell at one k-point, with the atoms held where r²SCAN left them after a search in PBEsol, and corrected for its size", "program": "VASP 6.6.1, with our DFT code for the band gap and the permittivities, and pydefect 0.10.1 for the correction", "known_error": "Seven anion vacancies' levels were 0.2 eV from measured ones on average."}, "notes": ["Charges from +2 to 0 were calculated, in a supercell of 60 atoms whose images lie 11.0 Å apart. There, at one mean-value k-point, away from Γ, VASP relaxed five defect structures with PBEsol, and then, with r²SCAN, the best at each charge that the defect held. A relaxation stops, often at its first step in the second functional, once it is predicted to gain under 4 meV more in the first or 8 meV in the second, and that gain is counted. One that runs out of steps may have up to 50 meV left. The size correction (after Kumagai and Oba) uses a static permittivity of 5.4 to 5.9 by axis.", "VASP then ran DD-RSH-CAM on three of the defect's structures and on the perfect cell, with the atoms held. Those are the states that were stable in r²SCAN or might become so, and the hybrid hasn't tested any other charge. The valence-band top is the perfect cell's highest level, moved by r²SCAN's step from its k-point to the true top, and the gap of 7.5 eV is DD-RSH-CAM's by our DFT code. These values leave out spin–orbit coupling, which hardly changes the ground state's gap. DD-RSH-CAM's share of exact exchange falls from 100% at short range to 38% at long range, which is the inverse of the crystal's electronic permittivity, and is half way between at 0.4 Å.", "In our tests on nine oxides of Zn, Cd or main-group metals, DD-RSH-CAM's gap was always wider than the measured one, by 0.7 eV on average. So this gap may be too wide, and levels may lie nearer one edge or both than is given.", "The remaining notes are on the crystal's structure and ground state.", "The gap in r²SCAN is typically 20 to 30% too narrow, by our tests."], "caution": "Some of these results are doubtful; see the notes after them.", "structure": {"origin_choice": 2, "cell": {"a": 5.746, "c": 12.481}, "sites": [["K", "4a", 0, 0.25, 0.125], ["I", "4b", 0, 0.25, 0.625], ["O", "16f", 0.1334, 0.0314, 0.7046]], "relaxed_in": "r²SCAN", "starting_structure": "a calculated one from the Materials Project"}, "values": {"host_band_gap_eV": 7.5, "stable_charges": [1, 0], "further_charges_may_be_stable": true, "transition_levels": [{"charges": "+1/0", "above_valence_band_eV": 2.69, "below_conduction_band_eV": 4.81}]}, "ground_state": {"method": "r²SCAN", "program": "our DFT code", "energy_above_hull_meV_per_atom": 78, "magnetic_order": "none"}, "notes_on_the_results": {"notes": ["As the Fermi level rises through the gap, the defect's charge goes from +1 to 0. (+1/0) lies 2.69 eV above the valence-band top and 4.81 eV below the conduction-band bottom. No negative state was found to be stable in the gap.", "Counting from the valence-band top, the study from r²SCAN's energies, in HSE06's gap of 4.4 eV, has (+1/0) at 1.24 eV. That puts (+1/0) 3.20 eV below HSE06's conduction-band bottom.", "At a charge of +1, with one unpaired electron and 72% of the atoms' spin on one O, its nearest I (at first 1.78 Å away) moves about 0.1 Å outwards. At a charge of 0, its nearest I (at first 1.78 Å away) moves by under 0.05 Å on average.", "At a charge of +1, DD-RSH-CAM leaves a force of 3.8 eV/Å, net of any in the perfect cell, on an atom, so that state might gain up to some tenths of an eV by relaxing.", "No run was made at a negative charge, since the search stops where PBEsol shows no level of the defect's own for more electrons, so such a state isn't ruled out."]}, "run_times": {"this_property": ["Our DFT code, r²SCAN DFPT permittivity and Born charges with their ground state (12 atoms, 4×4×4 k-mesh, further k-points of its own for the field's response): 9 s on 16 vCPUs (AMD EPYC).", "Our DFT code, RPA@r²SCAN dielectric matrix at one q-point with its ground state (12 atoms, 4 k-points, 860 empty bands, 150 eV screening cutoff): 25 s on 16 vCPUs (Intel Xeon).", "Our DFT code, DD-RSH-CAM single point (12 atoms, 32 k-points): 18 s on 16 vCPUs (AMD EPYC).", "Our DFT code, DD-RSH-CAM's screened stand-in single point with band energies (12 atoms, 32 k-points, bands at 1 k-point): 42 s on 16 vCPUs (Intel Xeon).", "Our DFT code, r²SCAN single point (12 atoms, 4×4×4 k-mesh): 11 s on 4 vCPUs (Intel Xeon).", "Our DFT code, HSE06 single point with band energies (12 atoms, 32 k-points, bands at 1 k-point): 17 s on 16 vCPUs (AMD EPYC).", "Our DFT code, r²SCAN single point with band energies (12 atoms, 5×5×5 k-mesh, bands at 4 k-points): 13 s on 4 vCPUs (Intel Xeon).", "Our DFT code, r²SCAN DFPT Γ-point phonons, permittivity and Born charges with their ground state (12 atoms, 4×4×4 k-mesh, further k-points of its own for the field's response): 17 s on 16 vCPUs (AMD EPYC).", "pydefect, finite-size charge corrections, 8 runs: 2 s each on 4 vCPUs (AMD EPYC), summing to 16 s.", "Its runs, timed or not, include those on the perfect crystal, and the semilocal search for the defect's structures."]}}